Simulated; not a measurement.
{"formula": "LaFe2Si2", "space_group": "I4/mmm", "property": "relaxed structure and formation energy", "method": {"name": "r²SCAN", "program": "dft", "known_error": "On magnetic metals in our tests, it missed measured formation enthalpies by 0.08 eV per atom and volumes by 2% on average."}, "notes": ["A learned potential took the relaxation's first steps, and DFT finished it. No distortion of lower symmetry was looked for, except any that an order of spins or orbitals brings, so the crystal may be unstable against one.", "The hull is built from a list of measured and predicted phases of these elements, in the same method. Most of those were relaxed by a learned potential and then loosely by DFT, which in a few left the potential's cell as it was.", "In our tests the cohesive energies of 22 transition metals missed by 0.4 eV per atom on average, and a compound carries its elements' errors in proportion.", "The states at the Fermi level are averaged over about 0.1 eV.", "The formation energy is relative to double hcp La, ferromagnetic bcc Fe and diamond Si.", "Our list of phases has no other structure of this formula, so none was compared.", "r²SCAN puts the magnetic metals Cr, Fe and Co too low in energy beside many of their compounds, so one that has been made can seem unstable, most of all where that element is among its competing phases. In our tests, the formation energies of CoSb, Co₂P, Zr₂Co, HfCo₂, FeGe, FeSi and Cr₃Si lay about 0.1 to 0.2 eV per atom above measured ones, but those of Pt's alloys with Cr or Fe (CrPt₃, FePt, FePt₃ and Fe₃Pt) lay about as far below.", "r²SCAN can give a metal moments that are too large, or that the real one lacks, and can choose the wrong order."], "caution": "Some of these results are doubtful; see the notes after them.", "values": {"formation_energy_eV_per_atom": -0.481, "energy_above_hull_meV_per_atom": 26, "cohesive_energy_eV_per_atom": 5.0, "band_gap_eV": 0.0, "states_at_fermi_level_per_eV_per_atom": 0.53, "unenhanced_sommerfeld_coefficient_mJ_per_K2_per_mol_of_atoms": 1.26, "density_g_per_cm3": 5.94, "volume_Å3_per_atom": 17.15, "magnetic_order": "antiferromagnetic", "kind_of_order_is_decided_in_this_method": true, "net_moment_μB_per_formula_unit": 0.0, "dimensions_of_bonding": 3, "is_polar": false, "nearest_neighbours_Å": {"Fe–Si": 2.38, "La–Si": 3.2}, "neighbours": {"La": "8 Si at 3.20 Å and 8 Fe at 3.26 Å [2 more Si at 3.73 Å]", "Fe": "4 Si at 2.38 Å, 4 Fe at 2.91 Å and 4 La at 3.26 Å", "Si": "4 Fe at 2.38 Å, 1 Si at 2.66 Å and 4 La at 3.20 Å [1 more La at 3.73 Å]"}, "lowest_mixture_of_other_formulas": [{"formula": "LaFe3Si2", "space_group": "P6_3/mmc", "share_of_atoms": 0.776, "formation_energy_eV_per_atom": -0.456, "structure_is_from": "Alexandria"}, {"formula": "La6Si11", "space_group": "P2_1/c", "share_of_atoms": 0.2, "formation_energy_eV_per_atom": -0.733, "structure_is_by_analogy": true}, {"formula": "FeSi", "space_group": "P2_13", "share_of_atoms": 0.024, "formation_energy_eV_per_atom": -0.276, "structure_is_from": "the Materials Project"}], "energy_above_that_mixture_meV_per_atom": 26}, "structure": {"cell": {"a": 4.116, "c": 10.124}, "sites": [["La", "2a", 0, 0, 0], ["Fe", "4d", 0, 0.5, 0.25], ["Si", "4e", 0, 0, 0.3687]], "relaxed_in": "r²SCAN", "before_relaxation": {"source": "a calculated one from the Materials Project", "space_group": "I4/mmm", "cell": {"a": 4.039, "c": 9.94}, "sites": [["La", "2a", 0, 0, 0], ["Fe", "4d", 0, 0.5, 0.25], ["Si", "4e", 0, 0, 0.3512]]}}, "measured": ["Measurements find no magnetic order, down to 5 K, by magnetometry, on a polycrystal (Felner et al., arXiv:1311.1984, 2013)."], "notes_on_the_results": {"notes": ["In its magnetic order, a distortion strains the crystal by up to 1.6%, which is averaged out in the structure that is given."]}, "run_times": {"relaxation_and_ground_state": ["r²SCAN single point, 21 runs: from 8 s (5 atoms, 576 k-points, light settings) to 4.3 min (10 atoms, 288 k-points, spin-polarised, light settings) on 4 vCPUs (AMD EPYC), summing to 13 min.", "r²SCAN single point, 6 runs (spin-polarised): from 10 s (10 atoms, 288 k-points, light settings) to 43 s (10 atoms, 576 k-points) on 16 vCPUs, summing to 2.3 min.", "r²SCAN relaxation (5 atoms, 512 k-points, 6 steps): 46 s on 4 vCPUs (AMD EPYC).", "r²SCAN relaxation, 4 runs (spin-polarised): from 50 s (10 atoms, 200 k-points, 9 steps) to 3.7 min (10 atoms, 240 k-points, 8 steps) on 16 vCPUs (AMD EPYC), summing to 7.2 min.", "r²SCAN relaxation, with its SCF unconverged (10 atoms, 240 k-points, spin-polarised): 77 s on 16 vCPUs (AMD EPYC).", "r²SCAN single point with band energies (10 atoms, 560 k-points, bands at 252 k-points, spin-polarised): 25 s on 16 vCPUs (AMD EPYC).", "Together these used 3.9 vCPU-hours."]}}